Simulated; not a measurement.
{"material": "amorphous SiO₂/largely crystalline HfO₂ with an oxide layer of Th, at 10.9×10¹⁴ cations/cm²", "family": "thinner and thicker dipole layers between amorphous silica and largely crystalline hafnia", "design": {"dopant": "Th", "codopant": null, "share": 50, "cations": 12}, "added_cations_1e14_per_cm2": {"Th": 10.88}, "method": "Learned potentials made this structure. NEP89 quenched the two films, and PET-MAD relaxed them, and then, with every mass set to 25 u, melted the middle of the stack at 5000 K, held it at 3200 K for 4.5 ps, cooled it to 1400 K in 9 ps and then to 100 K, and relaxed it. r²SCAN at 500 eV (PAW, Γ point, dipole correction) then relaxed it for up to 12 steps, towards 0.12 eV/Å. Atoms tagged 0 stayed where the potentials put them, and those tagged 2 moved as one body. The undoped stacks' and crystalline oxides' values were calculated beforehand in the DFT code, with the same PAW files. A threshold shift is the vacuum step of a blank, which is the same stack with a layer of HfO₂, less this stack's. The blank's layer has as many cations as this one. What HSE06 adds to the blank is taken from a blank with eight. No cell was tested for whether bonds still join the silica to the hafnia.", "check_against_measurements": "At this dose the method failed its check. With La, Al and Y, mean shifts from the blank were 0.37 V off, where predicting no shift gives 0.29, though the three came out in the measured order. From the stack with no layer, which wasn't the check's zero, they were 0.20 V off. The measured values were interpolated or scaled from other doses, and the other elements and quantities are unchecked at this one. No measured shift was compared for Th.", "limits": "There is no silicon channel, gate metal or fixed charge, and the layer was put at the interface by hand. The potentials have no explicit long-range electrostatics. PET-MAD's energies favour large dipoles more than r²SCAN's do, so it probably exaggerates differences between layers. The slab's free faces can set its gap. The melt's height is fixed by an assumed volume for each oxide, which the added thickness mostly repeats.", "note": "This is one small glass. Its step scatters from glass to glass by 0.6 to 1.2 V, depending on the layer, so only the mean of many is a prediction. A state's shares are as the DFT code divides it among the atoms, and another division would give other shares.", "zero_of_the_shifts": "The blank only adds HfO₂ to HfO₂, which should shift nothing, yet its vacuum step lies 0.41 ± 0.05 V from that of the stack with no layer, for an unknown cause. So the zero of these shifts is unsure by about that much, and those from the blank were mostly more negative than the measured ones.", "threshold_shift_of_all_cells_V": {"mean": -0.515, "standard_error": 0.069, "cells": 127, "mean_from_the_stack_with_no_layer": -0.105}, "r2SCAN": {"vacuum_step_hafnia_less_silica_eV": -2.205, "slab_gap_eV": 3.233, "highest_filled_state_shares": {"Si": 0.01, "O": 0.87, "Hf": 0.01, "Th": 0.12}, "lowest_empty_state_shares": {"Si": 0.0, "O": 0.42, "Hf": 0.58, "Th": 0.0}, "threshold_shift_V": 0.752, "largest_force_left_eV_per_angstrom": 0.174, "dopants": {"Th": {"effective_coordination_number": 5.67, "oxygen_bond_angstrom": 2.343, "share_of_its_oxygens_on_Si": 0.47, "share_of_its_oxygens_on_Hf": 0.43}}, "Si_O_Si_bridges": 37, "oxygens_on_one_Si": 22, "O_O_bonds": 0}, "structure_from_the_learned_potentials": {"cell_angstrom": [10.5, 10.5, 32.0], "elements": "Si O O O O Si O Si O O O O O O O O Si O O O O Si Si O Si Si Si Si O O O O O O O O O Si O O O Si Si O O O Si O Si Si Si Si O O Si O O O O O O O Si Si O O Si Si O Si O O O O O O O Hf O O O O O O Hf Hf Hf Hf Hf Hf Hf O O Hf Hf Hf Hf Hf Hf Hf Hf Hf Hf O O O O O Hf O O O Hf O O Hf O O O O O O O O O O O O O Hf O O Hf O O O O O Hf O O O O O O Th Th O O O O O O O O O O O O O O Th Th O Th O Th O O Th O O Th Th Th O O O Th Th", "tags": "000001100110010111111111100010001000000110111110011101001001010011111110221112121112121112222121111112212212211121221112221222122211222211122112111111111111111111111111111111111111", "positions_angstrom": [[9.438, 1.567, 7.634], [3.667, 6.087, 7.793], [10.252, 8.343, 6.013], [7.912, 2.169, 7.787], [0.241, 3.894, 8.915], [0.049, 9.204, 12.067], [5.985, 2.707, 11.886], [0.986, 3.529, 7.541], [6.335, 0.138, 7.548], [6.294, 5.428, 14.737], [5.818, 4.557, 17.139], [3.45, 8.221, 9.316], [4.907, 9.695, 5.656], [1.049, 2.319, 11.166], [9.073, 8.654, 8.512], [1.396, 4.295, 12.885], [6.038, 0.018, 16.198], [4.254, 3.758, 10.251], [1.386, 5.799, 10.278], [3.189, 6.616, 12.993], [1.537, 8.747, 12.43], [6.504, 6.008, 10.586], [4.169, 4.705, 17.16], [0.344, 8.075, 15.296], [10.459, 5.129, 9.917], [6.342, 1.71, 7.903], [2.511, 9.424, 8.726], [1.383, 8.343, 6.217], [6.286, 1.446, 16.915], [2.467, 2.821, 7.664], [5.47, 8.047, 7.597], [5.261, 2.635, 7.087], [6.792, 4.491, 10.077], [9.355, 0.16, 6.853], [1.267, 4.969, 6.867], [10.402, 2.577, 6.778], [9.43, 6.233, 9.253], [3.481, 10.419, 6.068], [10.253, 1.352, 9.028], [1.88, 10.466, 9.804], [5.08, 6.44, 9.902], [2.72, 5.62, 6.547], [5.339, 1.897, 13.135], [9.854, 4.394, 11.249], [6.008, 1.935, 9.454], [6.169, 5.911, 12.161], [0.207, 3.357, 12.21], [7.583, 8.795, 6.268], [6.082, 9.27, 6.733], [5.759, 3.217, 10.394], [6.537, 6.586, 13.608], [8.95, 7.661, 9.794], [2.229, 6.995, 5.783], [10.29, 0.095, 11.294], [9.071, 9.065, 6.924], [2.196, 9.582, 5.498], [4.133, 2.799, 13.801], [1.453, 8.596, 7.823], [3.56, 4.339, 5.88], [7.423, 7.288, 10.234], [3.37, 10.364, 7.708], [9.726, 8.14, 11.127], [4.518, 7.212, 8.605], [3.714, 2.834, 6.567], [10.024, 10.372, 15.97], [8.004, 3.766, 16.081], [0.457, 9.646, 14.846], [7.036, 5.05, 16.125], [9.767, 2.607, 13.267], [0.667, 0.978, 10.297], [6.612, 1.823, 14.139], [3.457, 1.497, 5.637], [0.102, 9.835, 24.476], [3.606, 2.061, 24.684], [6.763, 4.496, 20.128], [1.067, 2.642, 15.662], [5.137, 8.035, 22.862], [7.104, 0.589, 26.064], [5.457, 3.26, 22.917], [7.1, 9.835, 24.477], [1.497, 9.109, 18.267], [4.615, 2.966, 20.029], [0.402, 4.077, 21.355], [5.352, 6.996, 26.495], [7.148, 4.109, 22.117], [3.604, 0.588, 26.063], [0.06, 2.208, 22.212], [7.095, 0.673, 22.479], [1.739, 5.5, 20.312], [1.853, 8.426, 24.96], [8.853, 3.18, 24.98], [8.851, 4.554, 26.449], [1.854, 1.739, 26.5], [7.051, 7.529, 22.071], [5.353, 8.426, 24.96], [10.307, 9.529, 22.049], [2.974, 2.015, 18.943], [3.822, 2.398, 22.01], [4.858, 5.013, 20.194], [3.677, 6.133, 22.791], [6.816, 9.241, 19.2], [7.102, 5.846, 26.074], [3.602, 5.846, 26.074], [2.005, 3.788, 19.306], [8.852, 6.995, 26.495], [5.351, 9.8, 26.427], [8.805, 8.338, 22.875], [1.851, 4.554, 26.449], [5.354, 3.178, 24.981], [1.736, 6.016, 22.904], [4.757, 9.175, 19.597], [0.132, 6.598, 20.987], [0.102, 5.845, 26.073], [7.76, 0.469, 19.202], [3.601, 4.586, 24.495], [0.104, 0.589, 26.063], [9.122, 0.683, 22.753], [7.331, 2.226, 21.272], [4.997, 0.737, 22.477], [0.102, 4.587, 24.493], [5.352, 4.554, 26.448], [7.103, 4.588, 24.494], [8.568, 8.616, 17.947], [0.103, 2.064, 24.684], [8.856, 9.798, 26.428], [1.852, 6.995, 26.493], [1.929, 2.49, 22.891], [3.603, 7.309, 24.678], [0.102, 7.309, 24.676], [8.853, 8.425, 24.96], [7.129, 7.379, 20.062], [9.002, 3.482, 22.91], [1.855, 3.178, 24.98], [8.854, 1.738, 26.502], [7.102, 7.309, 24.677], [7.105, 2.064, 24.685], [9.701, 8.91, 20.281], [3.348, 5.245, 15.916], [10.258, 5.479, 22.608], [5.356, 1.738, 26.502], [1.854, 9.801, 26.428], [3.418, 4.452, 21.594], [8.302, 5.868, 22.129], [3.598, 9.834, 24.475], [3.038, 7.987, 15.467], [0.289, 3.748, 17.526], [3.72, 8.995, 13.493], [4.608, 10.327, 15.436], [9.144, 1.934, 17.458], [1.119, 1.634, 18.349], [9.888, 9.608, 13.555], [5.972, 9.277, 17.308], [7.783, 6.325, 16.806], [5.694, 5.757, 22.04], [1.882, 10.364, 14.649], [3.974, 5.64, 18.5], [8.98, 4.364, 18.788], [3.668, 3.163, 17.318], [3.055, 0.992, 20.73], [0.328, 0.746, 20.931], [1.712, 8.947, 22.575], [3.747, 9.466, 21.585], [8.473, 8.187, 15.608], [7.378, 10.156, 15.342], [10.163, 10.448, 18.526], [8.084, 7.018, 13.784], [7.33, 2.649, 18.582], [0.815, 5.996, 18.612], [6.847, 9.544, 21.392], [9.228, 6.672, 19.117], [5.649, 7.899, 13.86], [3.395, 6.815, 20.872], [8.602, 1.814, 15.019], [3.001, 1.808, 15.441], [3.057, 5.099, 11.472], [4.624, 0.465, 12.798], [3.429, 0.61, 17.569], [0.154, 5.355, 15.965], [3.468, 8.893, 17.477], [1.676, 6.15, 14.75]]}, "structure_after_r2SCAN": {"cell_angstrom": [10.5, 10.5, 32.0], "elements": "Si O O O O Si O Si O O O O O O O O Si O O O O Si Si O Si Si Si Si O O O O O O O O O Si O O O Si Si O O O Si O Si Si Si Si O O Si O O O O O O O Si Si O O Si Si O Si O O O O O O O Hf O O O O O O Hf Hf Hf Hf Hf Hf Hf O O Hf Hf Hf Hf Hf Hf Hf Hf Hf Hf O O O O O Hf O O O Hf O O Hf O O O O O O O O O O O O O Hf O O Hf O O O O O Hf O O O O O O Th Th O O O O O O O O O O O O O O Th Th O Th O Th O O Th O O Th Th Th O O O Th Th", "tags": "000001100110010111111111100010001000000110111110011101001001010011111110221112121112121112222121111112212212211121221112221222122211222211122112111111111111111111111111111111111111", "positions_angstrom": [[9.438, 1.567, 7.634], [3.667, 6.087, 7.793], [10.252, 8.343, 6.013], [7.912, 2.169, 7.787], [0.241, 3.894, 8.915], [-0.12, 9.2, 12.11], [5.567, 2.684, 11.851], [0.986, 3.529, 7.541], [6.335, 0.138, 7.548], [5.966, 5.22, 14.548], [5.475, 4.27, 16.867], [3.45, 8.221, 9.316], [4.907, 9.695, 5.656], [1.002, 2.282, 11.193], [9.073, 8.654, 8.512], [1.208, 4.148, 12.994], [5.489, -0.087, 16.186], [4.169, 3.793, 10.015], [1.388, 5.663, 10.428], [3.026, 6.471, 12.991], [1.324, 8.689, 12.568], [6.443, 5.962, 10.561], [3.833, 4.517, 17.032], [-0.019, 7.956, 15.292], [10.447, 5.105, 9.947], [6.342, 1.71, 7.903], [2.511, 9.424, 8.726], [1.383, 8.343, 6.217], [5.541, 1.391, 16.803], [2.467, 2.821, 7.664], [5.47, 8.047, 7.597], [5.261, 2.635, 7.087], [6.742, 4.422, 10.15], [9.355, 0.16, 6.853], [1.267, 4.969, 6.867], [10.402, 2.577, 6.778], [9.43, 6.233, 9.253], [3.481, 10.419, 6.068], [10.253, 1.352, 9.028], [1.867, 10.448, 9.818], [5.071, 6.4, 9.844], [2.72, 5.62, 6.547], [5.043, 1.634, 12.996], [9.761, 4.337, 11.233], [5.999, 1.901, 9.458], [5.944, 5.93, 12.098], [0.049, 3.26, 12.207], [7.583, 8.795, 6.268], [6.082, 9.27, 6.733], [5.627, 3.194, 10.334], [6.327, 6.48, 13.574], [8.901, 7.644, 9.784], [2.229, 6.995, 5.783], [10.244, 0.066, 11.282], [9.071, 9.065, 6.924], [2.196, 9.582, 5.498], [3.75, 2.42, 13.644], [1.453, 8.596, 7.823], [3.56, 4.339, 5.88], [7.39, 7.223, 10.224], [3.37, 10.364, 7.708], [9.6, 8.129, 11.159], [4.518, 7.212, 8.605], [3.714, 2.834, 6.567], [9.587, 10.173, 16.036], [7.834, 3.675, 15.765], [0.109, 9.535, 14.92], [6.712, 4.819, 15.919], [9.568, 2.449, 13.175], [0.642, 0.946, 10.298], [6.344, 1.598, 13.972], [3.457, 1.497, 5.637], [-1.083, 9.619, 24.472], [2.422, 1.845, 24.68], [5.59, 4.264, 20.021], [0.502, 2.414, 15.833], [3.943, 7.821, 22.813], [5.92, 0.373, 26.06], [4.342, 2.981, 22.941], [5.916, 9.619, 24.473], [0.89, 9.166, 18.682], [3.591, 2.665, 20.287], [-0.767, 3.832, 21.297], [4.168, 6.78, 26.491], [5.926, 3.888, 22.004], [2.42, 0.371, 26.059], [-1.133, 1.97, 22.207], [5.908, 0.498, 22.498], [0.588, 5.314, 20.467], [0.668, 8.21, 24.956], [7.669, 2.963, 24.976], [7.667, 4.337, 26.445], [0.67, 1.523, 26.496], [5.869, 7.32, 22.041], [4.169, 8.21, 24.956], [9.133, 9.275, 22.045], [2.122, 1.972, 18.966], [2.66, 2.139, 22.083], [3.608, 4.743, 20.042], [2.537, 5.903, 22.763], [6.013, 9.128, 19.244], [5.918, 5.629, 26.07], [2.418, 5.63, 26.07], [1.587, 4.022, 19.228], [7.668, 6.778, 26.491], [4.167, 9.584, 26.423], [7.636, 8.082, 22.885], [0.666, 4.337, 26.445], [4.17, 2.962, 24.977], [0.564, 5.769, 22.806], [3.857, 9.053, 19.546], [-1.103, 6.418, 21.058], [-1.082, 5.629, 26.069], [6.974, 0.329, 19.204], [2.417, 4.37, 24.491], [-1.08, 0.373, 26.059], [7.953, 0.447, 22.767], [6.24, 1.993, 21.247], [3.816, 0.43, 22.446], [-1.082, 4.371, 24.49], [4.168, 4.338, 26.444], [5.919, 4.371, 24.49], [7.753, 8.428, 17.909], [-1.081, 1.848, 24.68], [7.672, 9.582, 26.424], [0.667, 6.779, 26.489], [0.71, 2.268, 22.918], [2.419, 7.093, 24.674], [-1.082, 7.092, 24.672], [7.669, 8.208, 24.956], [6.078, 7.211, 20.058], [7.818, 3.281, 22.9], [0.671, 2.962, 24.976], [7.67, 1.522, 26.498], [5.918, 7.092, 24.673], [5.921, 1.847, 24.682], [8.542, 8.755, 20.26], [2.97, 4.653, 15.692], [9.029, 5.219, 22.592], [4.172, 1.522, 26.498], [0.67, 9.584, 26.424], [2.244, 4.202, 21.693], [7.08, 5.63, 22.136], [2.414, 9.618, 24.471], [2.733, 7.729, 15.505], [-0.582, 3.687, 17.408], [3.513, 8.839, 13.519], [4.113, 10.285, 15.322], [8.384, 1.71, 17.389], [0.179, 1.815, 18.703], [9.632, 9.642, 13.557], [5.184, 9.281, 17.362], [7.351, 6.115, 16.679], [4.484, 5.511, 21.921], [1.548, 10.232, 14.882], [3.663, 5.64, 18.194], [7.977, 4.135, 18.687], [3.382, 3.048, 17.59], [1.91, 0.831, 20.702], [-0.772, 0.496, 20.983], [0.564, 8.708, 22.554], [2.529, 9.238, 21.349], [8.066, 8.054, 15.622], [6.912, 10.015, 15.504], [9.396, 10.368, 18.604], [7.889, 6.829, 13.787], [6.465, 2.466, 18.553], [-0.323, 5.754, 18.734], [5.816, 9.371, 21.401], [8.078, 6.409, 19.144], [5.516, 7.804, 14.001], [2.256, 6.551, 20.779], [8.304, 1.583, 14.886], [2.568, 1.888, 15.468], [3.033, 4.794, 11.611], [4.526, 0.154, 12.562], [2.561, 0.652, 17.505], [-0.108, 5.254, 15.935], [2.722, 8.938, 17.418], [1.372, 6.038, 14.678]]}, "run_times": ["melt and quench of 2 cells with the learned potential PET-MAD, 64 runs (180 atoms): 2,198 to 5,347 s each on 4 vCPUs (AMD EPYC, Intel Xeon).", "r²SCAN relaxation, 127 runs (180 atoms): 214 to 1,680 s each on 16 vCPUs (AMD EPYC, Intel Xeon).", "HSE06 single point, 4 runs (180 atoms): 546 to 1,137 s each on 16 vCPUs (AMD EPYC, Intel Xeon)."]}